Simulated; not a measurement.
{"material": "amorphous SiO₂/largely crystalline HfO₂ with an oxide layer of 50% Be and 50% Tm", "family": "dipole layers between amorphous silica and largely crystalline hafnia", "design": {"dopant": "Be", "codopant": "Tm", "share": 50}, "added_cations_1e14_per_cm2": {"Be": 3.63, "Tm": 3.63}, "method": "Learned potentials made this structure. NEP89 quenched the two films, and PET-MAD relaxed them, and then, with every mass set to 25 u, melted the middle of the stack at 5000 K, held it at 3200 K for 4.5 ps, cooled it to 1400 K in 9 ps and then to 100 K, and relaxed it. r²SCAN in our DFT code at 500 eV (PAW, Γ point, dipole correction) then relaxed it for up to 12 steps, towards 0.12 eV/Å. Atoms tagged 0 stayed where the potentials put them, and those tagged 2 moved as one body. The undoped stacks' and crystalline oxides' values were calculated beforehand in our DFT code, with the same PAW files. A threshold shift is the vacuum step of a blank, which is the same stack with a layer of HfO₂, less this stack's. The learned potential is poor for open 4f shells, so it melted Lu in place of Tm, and only the DFT relaxation tells the two apart. There Tm is trivalent, with its 4f electrons held in the core, so their levels are left out of the gap.", "check_against_measurements": "This method missed its check: for six elements, differences between mean shifts were 0.32 V off, where 0.25 was allowed and predicting no change gives 0.44. That supports a large change's direction, and not its size. The other quantities are unchecked. No measured shift was compared for Be. No measured shift was compared for Tm.", "limits": "There is no silicon channel, gate metal or fixed charge, and the layer was put at the interface by hand. The potentials have no explicit long-range electrostatics. PET-MAD's energies favour large dipoles more than r²SCAN's do, so it probably exaggerates differences between layers. The slab's free faces can set its gap. The melt's height is fixed by an assumed volume for each oxide, which the added thickness mostly repeats.", "note": "This is one small glass. Its step scatters from glass to glass by 0.6 to 1.2 V, depending on the layer, so only the mean of many is a prediction. A state's shares are as our DFT code divides it among the atoms, and another division would give other shares.", "caution": "Some of these results are doubtful; see the notes after them.", "zero_of_the_shifts": "The blank only adds HfO₂ to HfO₂, which should shift nothing, yet its vacuum step lies 0.26 ± 0.05 V from that of the stack with no layer, for an unknown cause. So the zero of these shifts is unsure by about that much, and those from the blank were mostly more negative than the measured ones. This layer's mean shift is negative from the blank and positive from the stack with no layer, so the calculation doesn't show which way it moves a threshold.", "threshold_shift_of_all_cells_V": {"mean": -0.06, "standard_error": 0.083, "cells": 127, "mean_from_the_stack_with_no_layer": 0.203}, "r2SCAN": {"vacuum_step_hafnia_less_silica_eV": -2.803, "slab_gap_eV": 3.079, "highest_filled_state_shares": {"O": 0.95, "Si": 0.03, "Hf": 0.0, "Tm": 0.0, "Be": 0.02}, "lowest_empty_state_shares": {"O": 0.39, "Si": 0.0, "Hf": 0.61, "Tm": 0.0, "Be": 0.0}, "threshold_shift_V": 1.573, "largest_force_left_eV_per_angstrom": 0.101, "dopants": {"Be": {"effective_coordination_number": 3.01, "oxygen_bond_angstrom": 1.583, "share_of_its_oxygens_on_Si": 0.75, "share_of_its_oxygens_on_Hf": 0.42}, "Tm": {"effective_coordination_number": 5.4, "oxygen_bond_angstrom": 2.218, "share_of_its_oxygens_on_Si": 0.38, "share_of_its_oxygens_on_Hf": 0.76}}, "Si_O_Si_bridges": 40, "oxygens_on_one_Si": 16, "O_O_bonds": 0}, "structure_from_the_learned_potentials": {"cell_angstrom": [10.5, 10.5, 28.0], "elements": "O Si O O Si Si O O O O O Si O Si O Si O O Si O O O O Si Si O Si O Si O Si O O O Si Si O O Si O O O Si O Si O Si Si Si O O O Si Si O O O Si O O O O O O O Si O O O O O O O O O Hf Hf O O O O O O O O Hf O O O O O O O Hf O O O O O O Hf Hf O O O O Hf O Hf Hf O O O Hf Hf O O O O Hf O O O Hf O Hf O O O Hf Hf Hf O Hf O Hf O Hf Hf Hf Hf O O Hf O Tm O Be Tm O O Be Be O O Tm O Tm O O O Be", "tags": "100000110010011000101101101111001010101110010001001100001110001000001010212211122222122112221212211112211111122111121221112122222222221111221111111111111111111111", "positions_angstrom": [[8.287, 9.563, 9.5], [5.124, 1.172, 6.031], [5.323, 3.706, 8.369], [8.865, 1.651, 5.734], [7.66, 2.62, 6.252], [10.136, 1.412, 6.704], [7.435, 5.607, 13.618], [3.44, 1.194, 9.922], [8.237, 4.099, 6.0], [4.528, 6.225, 8.375], [10.222, 9.234, 11.56], [8.641, 9.618, 7.86], [7.549, 8.554, 5.009], [1.346, 7.626, 14.048], [1.644, 5.995, 14.211], [0.167, 6.698, 8.395], [8.772, 8.165, 7.158], [3.753, 8.69, 8.836], [3.021, 10.203, 9.27], [9.89, 0.076, 7.582], [8.974, 2.994, 10.139], [6.237, 3.244, 14.496], [0.75, 8.021, 7.598], [9.701, 7.601, 11.293], [1.385, 9.613, 11.835], [2.434, 0.303, 7.894], [7.105, 8.743, 10.437], [8.091, 7.832, 11.374], [2.757, 2.69, 10.393], [3.368, 4.064, 9.714], [5.025, 7.752, 8.419], [9.002, 6.321, 5.19], [6.439, 1.918, 10.087], [10.246, 2.674, 7.732], [7.786, 2.249, 10.98], [6.013, 2.256, 8.566], [1.776, 8.232, 12.621], [3.163, 4.462, 6.971], [10.304, 2.337, 9.414], [7.187, 7.1, 17.029], [6.202, 9.56, 11.439], [3.552, 1.296, 5.65], [1.809, 5.321, 6.669], [0.15, 9.15, 16.632], [9.44, 5.14, 6.218], [1.423, 5.681, 8.222], [2.34, 0.419, 6.285], [7.316, 3.992, 13.535], [8.935, 7.883, 5.55], [7.305, 10.165, 7.136], [2.029, 9.558, 10.368], [7.289, 3.366, 12.069], [4.047, 4.688, 8.363], [1.264, 8.144, 6.049], [5.156, 1.198, 7.668], [0.493, 4.634, 5.949], [6.28, 7.833, 9.418], [4.228, 0.646, 15.485], [10.289, 0.824, 9.926], [9.471, 5.82, 7.696], [0.996, 1.225, 5.879], [10.416, 8.448, 5.146], [8.74, 3.596, 14.344], [2.024, 6.709, 5.803], [6.22, 2.295, 5.54], [6.49, 9.203, 6.088], [7.465, 2.416, 7.857], [5.609, 8.139, 6.943], [10.208, 7.226, 9.815], [2.268, 9.375, 5.762], [1.211, 2.911, 9.917], [5.518, 10.246, 5.353], [4.476, 5.038, 22.941], [3.92, 4.241, 15.332], [6.96, 10.287, 21.174], [8.435, 3.288, 22.56], [7.543, 6.654, 18.897], [5.765, 5.432, 19.227], [7.407, 8.172, 14.626], [1.71, 3.284, 21.175], [4.478, 8.536, 22.938], [6.957, 3.288, 21.178], [9.682, 3.296, 20.973], [4.478, 1.537, 22.938], [3.346, 8.347, 18.854], [5.845, 5.038, 21.468], [4.435, 10.289, 20.981], [4.394, 6.853, 16.991], [3.56, 4.365, 18.269], [1.71, 6.784, 21.177], [2.036, 1.532, 22.988], [9.73, 1.539, 22.927], [3.222, 10.339, 16.491], [0.597, 5.035, 21.46], [7.889, 0.701, 14.768], [7.29, 8.538, 22.989], [2.035, 5.032, 22.99], [5.666, 1.422, 19.346], [2.474, 8.136, 15.129], [9.41, 1.865, 16.945], [8.975, 8.037, 16.191], [0.6, 8.533, 21.457], [4.432, 6.79, 20.982], [9.609, 6.049, 16.148], [0.446, 1.862, 19.327], [5.309, 9.936, 17.757], [3.513, 6.075, 15.289], [7.119, 3.076, 17.576], [2.02, 8.674, 17.061], [0.6, 1.534, 21.457], [7.291, 1.536, 22.988], [1.643, 10.092, 18.508], [1.841, 6.647, 17.394], [6.972, 10.286, 18.83], [1.826, 3.308, 18.848], [2.036, 8.535, 22.988], [3.678, 1.655, 14.312], [6.959, 6.787, 21.178], [1.713, 10.285, 21.172], [9.045, 2.971, 18.68], [5.285, 10.108, 14.809], [6.577, 8.419, 19.475], [9.728, 5.04, 22.934], [5.102, 2.947, 18.112], [9.73, 8.536, 22.929], [8.436, 6.786, 22.561], [4.43, 3.293, 20.983], [9.683, 6.788, 20.972], [7.288, 5.037, 22.991], [3.181, 3.283, 22.567], [8.436, 10.286, 22.558], [5.847, 1.537, 21.466], [9.686, 10.288, 20.972], [3.182, 10.283, 22.564], [1.27, 5.148, 19.497], [7.899, 2.306, 15.72], [3.273, 1.881, 18.548], [3.828, 6.348, 18.821], [3.182, 6.783, 22.567], [5.848, 8.538, 21.466], [3.657, 10.414, 18.864], [8.759, 4.996, 18.879], [8.123, 9.684, 17.33], [0.032, 5.833, 17.933], [10.089, 6.408, 12.243], [5.701, 8.4, 16.163], [8.276, 0.845, 11.68], [6.645, 6.818, 14.126], [6.987, 9.992, 13.365], [0.342, 3.811, 17.605], [8.372, 1.179, 19.235], [4.648, 2.972, 14.896], [9.351, 0.036, 10.774], [4.975, 1.914, 16.338], [10.279, 7.822, 14.457], [9.894, 5.547, 14.087], [1.755, 0.376, 12.712], [10.083, 0.15, 18.105], [2.941, 2.687, 11.978], [5.141, 6.898, 14.488], [9.406, 7.501, 18.321], [2.743, 1.557, 12.955]]}, "structure_after_r2SCAN": {"cell_angstrom": [10.5, 10.5, 28.0], "elements": "O Si O O Si Si O O O O O Si O Si O Si O O Si O O O O Si Si O Si O Si O Si O O O Si Si O O Si O O O Si O Si O Si Si Si O O O Si Si O O O Si O O O O O O O Si O O O O O O O O O Hf Hf O O O O O O O O Hf O O O O O O O Hf O O O O O O Hf Hf O O O O Hf O Hf Hf O O O Hf Hf O O O O Hf O O O Hf O Hf O O O Hf Hf Hf O Hf O Hf O Hf Hf Hf Hf O O Hf O Tm O Be Tm O O Be Be O O Tm O Tm O O O Be", "tags": "100000110010011000101101101111001010101110010001001100001110001000001010212211122222122112221212211112211111122111121221112122222222221111221111111111111111111111", "positions_angstrom": [[8.301, 9.569, 9.497], [5.124, 1.172, 6.031], [5.323, 3.706, 8.369], [8.865, 1.651, 5.734], [7.66, 2.62, 6.252], [10.136, 1.412, 6.704], [7.657, 5.548, 13.564], [3.455, 1.2, 9.922], [8.237, 4.099, 6.0], [4.528, 6.225, 8.375], [10.26, 9.247, 11.576], [8.641, 9.618, 7.86], [7.549, 8.554, 5.009], [1.503, 7.574, 13.934], [1.822, 5.944, 14.025], [0.167, 6.698, 8.395], [8.772, 8.165, 7.158], [3.753, 8.69, 8.836], [3.033, 10.211, 9.257], [9.89, 0.076, 7.582], [8.999, 2.979, 10.124], [6.39, 3.21, 14.476], [0.75, 8.021, 7.598], [9.698, 7.645, 11.276], [1.433, 9.617, 11.813], [2.434, 0.303, 7.894], [7.092, 8.78, 10.403], [8.086, 7.954, 11.439], [2.769, 2.692, 10.392], [3.375, 4.073, 9.72], [5.025, 7.752, 8.419], [9.002, 6.321, 5.19], [6.451, 1.902, 10.08], [10.246, 2.674, 7.732], [7.807, 2.229, 10.942], [6.013, 2.256, 8.566], [1.896, 8.222, 12.525], [3.163, 4.462, 6.971], [10.33, 2.331, 9.398], [7.356, 6.989, 16.882], [6.163, 9.635, 11.344], [3.552, 1.296, 5.65], [1.809, 5.321, 6.669], [0.332, 9.046, 16.529], [9.44, 5.14, 6.218], [1.423, 5.681, 8.222], [2.34, 0.419, 6.285], [7.455, 3.946, 13.496], [8.935, 7.883, 5.55], [7.305, 10.165, 7.136], [2.017, 9.58, 10.33], [7.324, 3.336, 12.034], [4.047, 4.688, 8.363], [1.264, 8.144, 6.049], [5.156, 1.198, 7.668], [0.493, 4.634, 5.949], [6.295, 7.814, 9.417], [4.394, 0.587, 15.382], [10.329, 0.818, 9.909], [9.471, 5.82, 7.696], [0.996, 1.225, 5.879], [10.416, 8.448, 5.146], [8.893, 3.489, 14.24], [2.024, 6.709, 5.803], [6.22, 2.295, 5.54], [6.49, 9.203, 6.088], [7.465, 2.416, 7.857], [5.609, 8.139, 6.943], [10.14, 7.281, 9.776], [2.268, 9.375, 5.762], [1.223, 2.92, 9.923], [5.518, 10.246, 5.353], [4.671, 4.924, 22.794], [4.064, 4.186, 15.233], [7.155, 10.173, 21.026], [8.63, 3.173, 22.413], [7.723, 6.556, 18.741], [5.946, 5.303, 19.059], [7.598, 8.123, 14.516], [1.905, 3.17, 21.027], [4.673, 8.422, 22.79], [7.152, 3.174, 21.03], [9.877, 3.182, 20.826], [4.673, 1.423, 22.791], [3.59, 8.278, 18.712], [6.04, 4.924, 21.32], [4.63, 10.175, 20.833], [4.53, 6.779, 16.787], [3.694, 4.304, 18.166], [1.905, 6.67, 21.029], [2.231, 1.418, 22.841], [9.925, 1.425, 22.779], [3.398, 10.264, 16.388], [0.792, 4.92, 21.312], [8.007, 0.616, 14.683], [7.485, 8.424, 22.842], [2.23, 4.918, 22.842], [5.827, 1.315, 19.209], [2.641, 8.041, 15.024], [9.568, 1.754, 16.845], [9.162, 7.948, 16.044], [0.795, 8.419, 21.31], [4.626, 6.675, 20.835], [9.806, 5.964, 15.993], [0.617, 1.758, 19.183], [5.513, 9.859, 17.598], [3.737, 6.021, 15.034], [7.28, 2.972, 17.49], [2.196, 8.583, 16.954], [0.795, 1.419, 21.309], [7.486, 1.422, 22.84], [1.834, 9.991, 18.399], [1.998, 6.594, 17.407], [7.154, 10.189, 18.684], [1.971, 3.21, 18.667], [2.231, 8.421, 22.841], [3.818, 1.601, 14.231], [7.154, 6.673, 21.031], [1.908, 10.17, 21.024], [9.202, 2.863, 18.563], [5.442, 10.054, 14.69], [6.74, 8.314, 19.325], [9.924, 4.925, 22.786], [5.269, 2.897, 18.041], [9.925, 8.422, 22.782], [8.631, 6.671, 22.414], [4.625, 3.178, 20.836], [9.878, 6.674, 20.825], [7.483, 4.923, 22.844], [3.376, 3.169, 22.42], [8.631, 10.171, 22.411], [6.042, 1.422, 21.319], [9.881, 10.174, 20.825], [3.377, 10.169, 22.417], [1.332, 4.993, 19.367], [8.06, 2.212, 15.629], [3.447, 1.807, 18.436], [4.028, 6.283, 18.638], [3.377, 6.669, 22.42], [6.043, 8.423, 21.319], [3.866, 10.338, 18.707], [8.919, 4.89, 18.736], [8.301, 9.578, 17.206], [0.181, 5.726, 17.791], [10.115, 6.418, 12.167], [5.889, 8.328, 16.018], [8.315, 0.83, 11.647], [6.872, 6.787, 13.971], [7.148, 9.93, 13.213], [0.516, 3.715, 17.409], [8.533, 1.081, 19.146], [4.806, 2.914, 14.843], [9.394, 0.031, 10.745], [5.124, 1.855, 16.252], [10.45, 7.76, 14.35], [10.099, 5.407, 13.938], [1.812, 0.362, 12.713], [10.262, 0.036, 18.01], [2.941, 2.699, 11.981], [5.356, 6.847, 14.277], [9.564, 7.4, 18.196], [2.819, 1.53, 12.926]]}, "notes_on_the_results": {"known_limit": "Where our DFT code holds a lanthanide's 4f shell in the core, it uses pslibrary's PAW files with an added f projector. That projector was set by agreement with VASP, so a repeat in VASP isn't wholly independent. "}, "run_times": ["melt and quench of 2 cells with the learned potential PET-MAD, 64 runs (162 atoms): 2,083 to 5,245 s each on 4 vCPUs (AMD EPYC, Intel Xeon).", "r²SCAN relaxation in our DFT code, 128 runs (162 atoms): 116 to 1,040 s each on 16 vCPUs (AMD EPYC, Intel Xeon).", "HSE06 single point in our DFT code, 4 runs (162 atoms): 441 to 1,067 s each on 16 vCPUs (AMD EPYC, Intel Xeon)."]}